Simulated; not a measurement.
{"formula": "GeAs4Se7", "space_group": "P-3m1", "property": "surface energy and band edges", "of": {"face": "(1 0 -1 2)", "termination": "half a plane of GeSe, with AsSe at 0.56 Å beneath it as cut"}, "method": {"name": "r²SCAN+rVV10 on a slab", "program": "dft", "known_error": "In our r²SCAN tests on ten faces, ionisation energies were 0.8 eV too low on average and up to 1.7 (MgO and ZnO), and seven faces' affinities 0.4 eV off on average and up to 1.2; the surface energy is untested."}, "notes": ["The band edges are the crystal's own, and leave out the face's states in the gap.", "Layers, chains or molecules can stay where the learned potential left them, with forces under the limit, so the outer atoms' moves are unsure.", "The cut leaves half of one plane on each side, and a face that ends in a whole plane can have very different values.", "The cut breaks 10.3 As–Se (2.62 to 2.82 Å) and 3.4 Ge–Se (2.75 Å) bonds per nm², for the two new faces together.", "The slab is bare and stoichiometric. A learned potential (PET-OMat) chose its cut and starting positions, from which r²SCAN+rVV10 relaxed it, with its middle held. A reconstruction may have been missed."], "caution": "Some of these results are doubtful; see the notes after them.", "structure": {"cell": {"a": 3.799, "c": 21.958}, "sites": [["Ge", "1a", 0, 0, 0], ["As", "2d", "1/3", "2/3", 0.1562], ["As", "2d", "1/3", "2/3", 0.4207], ["Se", "1b", 0, 0, 0.5], ["Se", "2c", 0, 0, 0.2211], ["Se", "2d", "1/3", "2/3", 0.6451], ["Se", "2d", "1/3", "2/3", 0.9245]], "relaxed_in": "r²SCAN+rVV10", "starting_structure": "a calculated one from the Alexandria database", "slab": {"atoms": 144, "thickness_A": 18.9, "surface_cell": {"a": 7.6, "b": 22.92, "gamma": 90.0}}}, "values": {"surface_energy_J_per_m2": null, "ionisation_energy_eV": 5.11, "electron_affinity_eV": 4.58, "gap_at_face_eV": 0.4, "filled_surface_states_above_valence_top_eV": 0.13, "tensile_surface_stress_averaged_over_directions_N_per_m": -0.3, "outer_atoms_move_out_from_slab_middle_A": {"Se": -0.04, "Ge": -0.07}}, "ground_state": {"method": "r²SCAN+rVV10", "program": "dft", "energy_above_hull_meV_per_atom": 59, "magnetic_order": "none"}, "notes_on_the_results": {"notes": ["Relaxed in a learned potential, the crystal would itself distort in this face's cell. That may have lowered the surface energy by up to 0.03 J/m², so it isn't given as a value. The slab's free planes may have distorted too, so its other values are less sure.", "HSE06 wasn't run on this slab, and so gives no band edges, but it gives the crystal a gap of 0.74 eV.", "Another cut of this face gives 0.34 J/m².", "The remaining notes are on the crystal's structure and ground state.", "At its size, the gap in r²SCAN+rVV10 is typically 20 to 40% too narrow, by our tests, and can be under half the real one."]}, "run_times": {"this_property": ["The learned potential PET-OMat, first guess at the structure, which DFT may not use (12 atoms): 9 s on 4 vCPUs (AMD EPYC).", "The learned potential PET-OMat, screening and relaxations of candidate slabs, 3 runs (at most 128 atoms): from 1.9 min (1 face) to 6.7 min (14 faces) on 16 vCPUs (AMD EPYC), summing to 11 min.", "r²SCAN+rVV10 single point, 11 runs: from 14 s (24 atoms, 64 k-points, cell with vacuum) to 4.5 min (144 atoms, 8 k-points, cell with vacuum) on 16 vCPUs, summing to 14 min.", "r²SCAN+rVV10 single point, 5 runs (12 atoms): from 9 s (25 k-points, cell with vacuum) to 34 s (192 k-points) on 4 vCPUs (AMD EPYC), summing to 1.7 min.", "r²SCAN+rVV10 relaxation in a fixed cell, 8 runs (cell with vacuum): from 12 s (12 atoms, 36 k-points, 4 steps) to 3.3 min (144 atoms, 3 k-points, 7 steps) on 16 vCPUs (AMD EPYC), summing to 9.6 min.", "r²SCAN+rVV10 single point with band energies, 4 runs (cell with vacuum): from 19 s (24 atoms, 64 k-points, bands at 16 k-points) to 11 min (144 atoms, 8 k-points, bands at 10 k-points) on 16 vCPUs (AMD EPYC), summing to 17 min.", "r²SCAN+rVV10 single point with band energies, 2 runs (12 atoms, bands at 1 k-point): 9 s (98 k-points) and 10 s (144 k-points) on 4 vCPUs (AMD EPYC).", "HSE06 single point with band energies (12 atoms, 98 k-points, bands at 5 k-points): 66 s on 16 vCPUs (AMD EPYC).", "HSE06 single point, 3 runs (cell with vacuum): from 25 s (12 atoms, 25 k-points) to 3.6 min (48 atoms, 5 k-points) on 16 vCPUs (AMD EPYC), summing to 7.2 min.", "Together these used 16 vCPU-hours.", "These runs were for 4 cuts of its faces together."]}}